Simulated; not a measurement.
{"formula": "SrPt4P6", "space_group": "C2/c", "property": "quasiparticle band gap", "method": {"name": "G₀W₀ from r²SCAN, without phonons or spin–orbit coupling, but for the values that name the coupling", "program": "dft", "known_error": "In our tests on nine compounds of Fe, Co, Ni, Ru or Pt without moments, whose gaps are under 3 eV, G₀W₀ from r²SCAN missed the measured gap by 0.25 eV on average, and was usually too wide."}, "notes": ["For the gap with spin–orbit coupling, each band edge is moved as the coupling moves it in r²SCAN.", "The DFT code gives the quasiparticle levels, and our own scripts extrapolate them in plane waves and k-points and interpolate them onto a denser mesh of k-points.", "Coordinates of k are in the reciprocal axes of the conventional cell."], "structure": {"cell": {"a": 8.299, "b": 8.016, "c": 11.497, "beta": 90.66}, "sites": [["Sr", "4e", 0, 0.0994, 0.25], ["Pt", "4a", 0, 0, 0], ["Pt", "4b", 0, 0.5, 0], ["Pt", "8f", 0.2148, 0.2076, 0.7502], ["P", "8f", 0.1094, 0.4794, 0.6947], ["P", "8f", 0.1376, 0.2461, 0.9488], ["P", "8f", 0.2493, 0.365, 0.447]], "relaxed_in": "r²SCAN", "starting_structure": "a calculated one from the Materials Project"}, "values": {"band_gap_eV": 0.73, "gap_type": "indirect", "valence_top_at": "near k = (0.82, 0, 0.11)", "conduction_bottom_at": "near k = (0.53, 0, 0)", "least_direct_gap_eV": 0.9, "least_direct_gap_at": "near k = (0.62, 0, −0.05)", "numerical_error_eV": 0.07, "quasiparticle_weight_at_valence_top": 0.78, "quasiparticle_weight_at_conduction_bottom": 0.79, "gap_between_the_same_states_in_r²SCAN_eV": 0.53, "gap_between_the_same_states_with_bare_exchange_eV": 4.7, "band_gap_with_spin_orbit_eV": 0.77, "least_direct_gap_with_spin_orbit_eV": 0.92}, "ground_state": {"method": "r²SCAN", "program": "dft", "energy_above_hull_meV_per_atom": 0, "band_gap_eV": 0.53, "band_gap_with_spin_orbit_eV": 0.58, "magnetic_order": "none"}, "notes_on_the_results": {"notes": ["At their nearest, the two edges' k-points lie 0.23 Å⁻¹ apart.", "On 16 k-points, with the screening and the empty bands cut off at 100 eV, G₀W₀'s gap is an unconverged 0.74 eV. Extrapolating the mesh, from 9 and 16 points, changes that by −0.04 eV. Extrapolating the basis, by runs with harder PAW files and cutoffs of up to 260 eV on a coarser mesh, and by a remainder that is fitted to higher cutoffs in small cells, changes it by +0.02 eV. An edge lies between the mesh's points, where the correction is interpolated. The numerical error is about ±0.07 eV, mostly from the basis."]}, "run_times": {"this_property": ["G₀W₀@r²SCAN quasiparticle energies with their ground state, 3 runs (22 atoms): from 23 s (9 k-points, 980 bands, 100 eV screening cutoff) to 66 s (16 k-points, 980 bands, 100 eV screening cutoff) on 16 vCPUs, summing to 2.5 min.", "G₀W₀@r²SCAN quasiparticle energies with their ground state, 3 runs (22 atoms, 2 k-points): from 31 s (980 bands, 100 eV screening cutoff) to 2.4 min (1,952 bands, 165 eV screening cutoff) on 4 vCPUs (Intel Xeon), summing to 3.9 min.", "r²SCAN single point with band energies, 2 runs (22 atoms, 72 k-points): 9 s (bands at 2 k-points) and 12 s (bands at 7 k-points) on 16 vCPUs (Intel Xeon).", "r²SCAN+SOC single point with band energies (22 atoms, 48 k-points, with a search for the band edges over many further k-points): 30 s on 16 vCPUs (AMD EPYC).", "Together these used 70 vCPU-minutes."]}}